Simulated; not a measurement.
{"molecule": "WF5(OtBu)", "what": "The cross section and rate for the ionisation of (tert-butoxo)pentafluorotungsten by electrons, with its polarisability, in the gas", "formula": "C4H9F5OW", "ligands": {"OtBu": "tert-butoxo"}, "about": "Each species is calculated as one molecule in vacuum, in its lowest form found. Molecules are chosen to fill series, and some have never been made.", "series": ["The ions of WF5X, in the gas"], "method": {"structure": "The lowest form found of the neutral, a singlet, from starts that the learned potential OrbMol-v2 proposed. It was relaxed in ωB97X-D3(BJ), in PySCF.", "cross_section": "The binary-encounter-Bethe (BEB) model of Kim and Rudd (Phys. Rev. A 50, 3954), a formula with no fitted constant, on the binding and kinetic energies of Hartree–Fock orbitals from PySCF 2.15.1. Those are in def2-TZVP. The level with the largest share (92%) of the orbital that ωB97X-D3(BJ)'s ion lacks is moved to ωB97M-V's vertical ionisation energy, as is any that lies above that, and the others keep Hartree–Fock's energies, which are often too deep. The rates depend strongly on those levels, so they're rougher than the peak. It's the total over all the ions that a collision gives, but leaves out excitation followed by autoionisation. Orbitals of like energies are listed together. Atoms beyond Ne have that basis uncontracted, and SBKJC core potentials, after Huo and Kim (Chem. Phys. Lett. 319, 576). Ionisation from those cores is left out.", "on_G₀W₀'s_levels": "The same sum, on ωB97X-D3(BJ)'s orbitals in that basis, with their binding energies from PySCF's G₀W₀ (density-fitted, by analytic continuation), and with no level moved. Each estimates a band of the photoelectron spectrum, without spin–orbit coupling, though beyond about 20 eV a real band often breaks up into satellites. Levels that DFT puts deeper than 40 eV only keep DFT's energies, and are marked so. A level's make-up is Löwdin's, in the free atoms' orbitals.", "dipole_and_polarisability": "ωB97M-V without its VV10 term, in PySCF, with all electrons in x2c-TZVPPall and diffuse functions. The polarisability is the electronic part alone, from the dipole in small static fields."}, "checks_against_measurements": ["On 1 measured peak cross section of a transition metal's compound, BEB on Hartree–Fock's levels is off by 0.30 Å² (2.0%), but that is too few to judge. BEB on G₀W₀'s levels is off by 9.7%.", "The rates, and the cross sections away from the peak, aren't checked.", "On 23 measured first photoelectron bands of transition metals' compounds (mostly closed shells), G₀W₀ is off by a mean of 0.25 eV (2.6%) and at most 0.7 eV, which passes the limit of 5% that was set beforehand. Their deeper levels aren't checked.", "On 16 measured polarisabilities (of hydrides, halides, three metallocenes and OsO4), ωB97M-V is off by a mean of 0.31 Å³ (3.6%), which passes the limit of 6% that was set beforehand, as do its trends. It had no case like this one, so this counts as unchecked."], "vertical_ionisation_energy_eV": {"ωB97M-V": 11.77, "PBE0-D3(BJ)": 11.52, "r²SCAN-D4": 11.19, "B2GP-PLYP-D3(BJ)": 11.85}, "Hartree–Fock_orbitals_[binding_eV,kinetic_eV,electrons]": [[13.5, 44.4, 4, "moved to the ionisation energy"], [14.9, 28.9, 2], [15.1, 37.5, 4], [15.6, 40.5, 2], [16.2, 39.0, 4], [17.2, 85.7, 6], [17.9, 58.4, 2], [17.9, 84.8, 6], [18.0, 51.6, 2], [18.0, 65.8, 2], [18.6, 75.1, 4], [18.7, 67.4, 2], [19.7, 59.7, 2], [20.3, 66.4, 6], [20.8, 75.6, 2], [21.4, 77.4, 2], [23.2, 51.0, 2], [26.5, 35.1, 4], [30.2, 42.3, 2], [38.4, 73.4, 2], [42.7, 107.5, 6], [43.7, 103.3, 4], [60.9, 50.7, 6], [101.4, 37.2, 2], [306.8, 435.9, 8], [561.8, 794.3, 2], [716.0, 1013.4, 10]], "BEB_cross_section_Å²": {"12 eV": 0.0316, "15 eV": 0.486, "20 eV": 2.79, "30 eV": 8.69, "50 eV": 15.0, "70 eV": 17.4, "100 eV": 18.2, "200 eV": 16.1, "500 eV": 10.3, "1000 eV": 6.48}, "its_peak": {"eV": 102, "Å²": 18.2}, "BEB_rate_coefficient_for_Maxwellian_electrons_m³_per_s": {"kT = 2 eV": {"value": 8.8e-17, "with_the_methods'_highest_and_lowest_ionisation_energies": [8.5e-17, 1.1e-16]}, "kT = 3 eV": {"value": 1.1e-15, "with_the_methods'_highest_and_lowest_ionisation_energies": [1.1e-15, 1.3e-15]}, "kT = 5 eV": {"value": 1.1e-14, "with_the_methods'_highest_and_lowest_ionisation_energies": [1.1e-14, 1.2e-14]}, "kT = 10 eV": {"value": 8.3e-14, "with_the_methods'_highest_and_lowest_ionisation_energies": [8.2e-14, 8.5e-14]}}, "on_G₀W₀'s_levels": {"G₀W₀_levels_[binding_eV,kinetic_eV,electrons,make-up]": [[12.2, 53.7, 4, "46% C 2p, 29% O 2p"], [13.8, 42.2, 4, "44% C 2p, 28% H 1s"], [14.1, 30.3, 2, "57% C 2p, 40% H 1s"], [14.3, 59.8, 2, "36% F 2p, 29% C 2p"], [14.4, 81.7, 4, "84% F 2p"], [14.4, 92.3, 2, "100% F 2p"], [14.9, 56.1, 2, "44% F 2p, 30% C 2p"], [15.0, 46.9, 2, "40% C 2p, 27% F 2p"], [15.0, 85.9, 4, "94% F 2p"], [15.3, 73.2, 4, "78% F 2p"], [15.7, 78.2, 4, "85% F 2p"], [16.2, 72.0, 2, "71% F 2p"], [16.4, 43.0, 4, "47% C 2p, 24% F 2p"], [17.4, 57.4, 6, "44% F 2p"], [17.4, 66.1, 2, "71% F 2p, 28% W 5d"], [17.9, 61.7, 2, "46% F 2p, 21% C 2p"], [18.2, 78.4, 2, "74% F 2p"], [20.4, 51.6, 2, "37% O 2p"], [23.5, 35.9, 4, "47% C 2s, 30% H 1s"], [26.2, 44.5, 2, "53% C 2s"], [32.2, 73.3, 2, "63% O 2s"], [36.1, 108.9, 6, "93% F 2s"], [36.9, 103.9, 4, "84% F 2s"], [54.1, 50.3, 6, "96% W 5p", "DFT's"], [89.9, 37.5, 2, "97% W 5s", "DFT's"], [280.8, 435.5, 8, "99% C 1s", "DFT's"], [525.1, 793.7, 2, "100% O 1s", "DFT's"], [674.0, 1012.9, 10, "100% F 1s", "DFT's"]], "BEB_cross_section_Å²": {"15 eV": 0.592, "20 eV": 4.42, "30 eV": 11.5, "50 eV": 18.4, "70 eV": 21.0, "100 eV": 21.7, "200 eV": 18.9, "500 eV": 12.0, "1000 eV": 7.48}, "its_peak": {"eV": 97, "Å²": 21.7}, "BEB_rate_coefficient_for_Maxwellian_electrons_m³_per_s": {"kT = 2 eV": 1.1e-16, "kT = 3 eV": 1.6e-15, "kT = 5 eV": 1.5e-14, "kT = 10 eV": 1.1e-13}, "agreement": "Its first level, at 12.23 eV, is 4% above ωB97M-V's vertical ionisation energy without its spin–orbit shift. Its peak is 19% above that on Hartree–Fock's levels, and its rate at kT = 3 eV is 40% above theirs."}, "in_ωB97M-V": {"dipole_moment_D": 5.91, "mean_polarisability_Å³": 15.2}, "atoms_in_ωB97X-D3(BJ)_Å": "W 0.000 0.000 0.000; F -1.613 0.853 -0.318; F 0.770 1.628 0.459; F -0.479 -0.153 1.788; F 1.567 -0.888 0.459; F -0.825 -1.627 -0.320; C 1.865 1.865 -2.753; C 1.346 0.436 -2.883; C 2.472 -0.592 -2.881; C 0.404 0.266 -4.070; O 0.558 0.179 -1.695; H 2.489 1.972 -1.854; H 1.029 2.577 -2.687; H 2.473 2.117 -3.635; H 2.064 -1.614 -2.913; H 3.111 -0.441 -3.765; H 3.091 -0.489 -1.978; H 0.951 0.450 -5.006; H -0.003 -0.756 -4.097; H -0.432 0.978 -4.006", "run_times": ["ωB97X-D3(BJ) relaxations of a neutral species, with its vibrations, and its single points in four functionals and with spin–orbit coupling, and its ions at that structure, its Hartree–Fock orbitals and its dipole in small fields, in PySCF (20 atoms): 1,672 s on 16 vCPUs (AMD EPYC).", "ωB97X-D3(BJ) single points of a neutral and its cation, with the neutral's Hartree–Fock orbitals and G0W0 levels, in PySCF (20 atoms): 326 s on 16 vCPUs (AMD EPYC)."]}